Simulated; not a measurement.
{"formula": "ScAlN2", "space_group": "Pmc2_1", "property": "point defect", "of": {"defect": "O on N's site", "site": ["N", "2b", 0.5, 0.3594, 0.1015]}, "method": {"name": "HSE06 supercell at one k-point, with the atoms held where r²SCAN left them after a search in PBEsol, and corrected for its size", "program": "VASP 6.6.1, with our DFT code for the band gap and the permittivities, and pydefect 0.10.1 for the correction", "known_error": "Twenty donors' levels were 0.13 eV from measured ones on average, but the eight deeper than 0.1 eV were 0.3 off and the worst 1.2."}, "notes": ["Charges from +1 to −1 were calculated, in a supercell of 64 atoms whose images lie 9.9 Å apart. There, at one mean-value k-point, away from Γ, VASP relaxed nine defect structures with PBEsol, and then, with r²SCAN, the best at each charge that the defect held. A relaxation stops, often at its first step in the second functional, once it is predicted to gain under 4 meV more in the first or 8 meV in the second, and that gain is counted. One that runs out of steps may have up to 50 meV left. The size correction (after Kumagai and Oba) uses a static permittivity of 9.8 to 15.4 by axis. Of two sites it is on the one that is lowest at a charge of +1, by 0.23 eV in PBEsol. Its other charges were started only there, and on another site its levels may differ.", "Only the nearest neighbours are listed, so longer bonds may be left out.", "The remaining notes are on the crystal's structure and ground state.", "The gap in r²SCAN is typically 20 to 30% too narrow, by our tests."], "caution": "Some of these results are doubtful; see the notes after them.", "values": {"host_band_gap_eV": 4.22, "stable_charges": [1, 0, -1], "transition_levels": [{"charges": "+1/0", "above_valence_band_eV": 3.66, "below_conduction_band_eV": 0.57}, {"charges": "0/-1", "above_valence_band_eV": 4.05, "below_conduction_band_eV": 0.18}]}, "structure": {"cell": {"a": 3.323, "b": 5.904, "c": 4.952}, "sites": [["Sc", "2a", 0, 0.1755, 0], ["Al", "2b", 0.5, 0.3403, 0.4814], ["N", "2a", 0, 0.1831, 0.5643], ["N", "2b", 0.5, 0.3594, 0.1015]], "relaxed_in": "r²SCAN", "starting_structure": "an ordered model of a disordered alloy, made by putting other elements into a structure from the Materials Project or the Crystallography Open Database and relaxing it with the learned potential PET-OMat"}, "ground_state": {"method": "r²SCAN", "program": "our DFT code", "energy_above_hull_meV_per_atom": 197, "magnetic_order": "none"}, "notes_on_the_results": {"notes": ["VASP then ran HSE06 on four of the defect's structures and on the perfect cell, with the atoms held. Those are the states that were stable in r²SCAN or might become so, and the hybrid hasn't tested any other charge. The valence-band top is the perfect cell's highest level, moved by r²SCAN's step from its k-point to the true top, and the gap of 4.2 eV is HSE06's by our DFT code.", "As the Fermi level rises through the gap, the defect's charge goes from +1 to 0, then −1. (+1/0) lies 3.66 eV above the valence-band top and 0.57 eV below the conduction-band bottom. (0/−1) lies 4.05 eV above the valence-band top and 0.18 eV below the conduction-band bottom.", "Counting from the valence-band top, the study from r²SCAN's energies, in the same gap, has (+1/0) at 3.50 eV; (0/−1) unsettled at 4.08 eV. That study's energy at a charge of 0 isn't plain r²SCAN's, whose self-interaction tends to spread a carrier. The trapped electron's energy is taken from its orbital, as calculated in the same structure without that carrier.", "At a charge of +1, it has 2 Al at 1.89 Å and 2 Sc at 2.10 Å, where N had 2 Al at 1.88 Å and 2 Sc at 2.05 Å. At a charge of 0, with one unpaired electron and 69% of the atoms' spin on two Sc, it has 2 Al at 1.81 to 1.87 Å and 2 Sc at 2.14 Å, where N had 2 Al at 1.88 Å and 2 Sc at 2.05 Å. At a charge of −1, it has 2 Al at 1.78 to 1.87 Å and 2 Sc at 2.16 Å, where N had 2 Al at 1.88 Å and 2 Sc at 2.05 Å, and lies 0.3 Å off the site.", "With self-interaction taken out, the study in r²SCAN traps an electron 0.72 eV from the conduction-band bottom, at a charge of 0. Methods can differ by half an eV or more on such a carrier, even on one structure.", "HSE06 often makes so wide a gap too narrow, by a few tenths of an eV or, in the widest, by over 2 eV, so levels may lie further from one edge or both than is given, and one just inside the true gap may be missed.", "The remaining notes are on the crystal's structure and ground state.", "Another structure of this formula, one from the Materials Project in space group Pna2_1, lies 20 meV per atom below the crystal."]}, "run_times": {"this_property": ["Our DFT code, r²SCAN single point (8 atoms, 90 k-points): 6 s on 4 vCPUs (Intel Xeon).", "Our DFT code, HSE06 single point with band energies (8 atoms, 64 k-points, bands at 2 k-points): 16 s on 16 vCPUs (AMD EPYC).", "Our DFT code, r²SCAN single point with band energies (8 atoms, 250 k-points, bands at 4 k-points): 10 s on 4 vCPUs (Intel Xeon).", "Our DFT code, r²SCAN DFPT Γ-point phonons, permittivity and Born charges with their ground state (8 atoms, 90 k-points, further k-points of its own for the field's response): 10 s on 16 vCPUs (AMD EPYC).", "pydefect, finite-size charge corrections, 14 runs: 2 to 3 s each on 4 vCPUs, summing to 31 s.", "Its runs, timed or not, include those on the perfect crystal, and the semilocal search for the defect's structures."]}}